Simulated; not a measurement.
{"formula": "CdZn3O4", "space_group": "Pmn2_1", "property": "band gap", "method": {"name": "HSE06, without phonons or spin–orbit coupling, but for the values that name the coupling", "program": "dft", "known_error": "In our tests on 31 oxides and halides of Zn, Cd, Ga, In, Ge, Sn or Sb, HSE06's gap was nearly always narrower than the measured one, by 0.55 eV on average."}, "caution": "The crystal's structure or ground state is in some doubt; see the notes after the results.", "values": {"band_gap_eV": 1.99, "gap_type": "direct", "valence_top_at": "Γ", "conduction_bottom_at": "Γ", "least_direct_gap_eV": 1.99, "band_gap_with_spin_orbit_eV": 1.97}, "measured": ["Measured on Zn3CdO4 (alloy, P63mc): band gap 2.46 eV (film, near-band-edge luminescence)."], "structure": {"cell": {"a": 6.656, "b": 5.757, "c": 5.339}, "sites": [["Cd", "2a", 0, 0.1636, 0], ["Zn", "2a", 0, 0.8225, 0.4986], ["Zn", "4b", 0.2485, 0.3361, 0.5005], ["O", "2a", 0, 0.1584, 0.5831], ["O", "2a", 0, 0.8025, 0.1291], ["O", "4b", 0.2325, 0.6544, 0.632]], "relaxed_in": "r²SCAN", "starting_structure": "a calculated one from the Alexandria database"}, "ground_state": {"method": "r²SCAN", "program": "dft", "energy_above_hull_meV_per_atom": 25, "band_gap_eV": 0.79, "magnetic_order": "none"}, "notes_on_the_results": {"notes": ["The gap with spin–orbit coupling is HSE06's, less the 0.02 eV that the coupling takes from the gap in r²SCAN on this structure.", "The remaining notes are on the crystal's structure and ground state.", "Learned potentials relaxed some other structures of this formula and put them higher, and DFT didn't calculate them, so one may still be lower."]}, "run_times": {"this_property": ["HSE06 single point (16 atoms, 90 k-points): 70 s on 16 vCPUs (AMD EPYC).", "r²SCAN+SOC single point with band energies (16 atoms, 72 k-points, with a search for the band edges): 4.6 min on 16 vCPUs (AMD EPYC).", "Together these used 92 vCPU-minutes.", "Of these, the runs added for a study of the band edges with spin–orbit coupling used 74 vCPU-minutes."]}}